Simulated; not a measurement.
{"material": "amorphous Si₇₄Ba₂₆ oxynitride with 53% N", "family": "silicate glasses and oxynitrides", "design": {"base": "Si", "second": "Ba", "second_percent": 26, "third": null, "third_percent": 0, "fourth": null, "fourth_percent": 0, "nitrogen": 53}, "nominal_atomic_percent": {"Ba": 10.95, "N": 30.69, "O": 27.21, "Si": 31.15}, "method": "The learned potential PET-MAD-S 1.6 cooled 6 melts of about 98 atoms (starting temperature 4000 to 4400 K) at 88 to 96 K/ps, with its pressure corrected to DFT's, to 45% of their starting temperature, and then to 300 K in a few ps. r²SCAN+rVV10 then relaxed each glass's atoms and volume at 0 K. Springs kept the hot anions from pairing. So fast a quench leaves more disorder than a real glass has, and the composition may really crystallise or unmix. VASP then calculated the cells in r²SCAN+rVV10 at one k-point, without spin. A cell counts as relaxed if no force is over 0.15 eV/Å. A learned potential proposes how the ions follow a strain or a field, and directions in which it slides are pinned. That can leave one cell's modulus a fifth too high. The moduli are Voigt's averages, an upper bound. Neighbours are counted within 1.32 times the cation's usual distance to its three nearest anions, and their means are over the cations. The mean bond length averages each kind of bond's median. The formation energy is from the elements' crystals and molecules, whose runs had their own cutoff and k-meshes, with no correction. The electrons' responses are plain r²SCAN's. The spectrum is of independent electrons on a finer mesh, with the empty bands raised by HSE06's shift. Tauc's line is fitted where α is 30,000 to 200,000 per cm, and no gap is given where it ends well below the cells' lowest transitions. The index is at 633 nm, from ε∞ in a finite field, with that spectrum's dispersion.", "check_against_measurements": {"summary": "Against measurements on dense films and bulk glasses of oxides and oxynitrides, this method's mean error, and its root-mean-square error in a change, were: density 1% low and 5% (45 cases); Young's modulus 18% low and 21% (29 cases); index 1% high and 3% (34 cases); dielectric constant κ 3% low and 37% (76 cases); Tauc gap 13% low and 23% (31 cases, and 1 with no value). Over amorphous materials of all sorts, they were 1% high and 2% for 50 bond lengths, and 1% high and 13% for 53 coordination numbers. No formation energy or thermal conductivity was compared.", "properties": {"density": {"bar": "met", "least_change_taken_as_resolved": "12%"}, "Young's modulus": {"bar": "missed, with an error in a change of 21% (23% among films), against a bar of 11% and 64% for predicting no change", "least_change_taken_as_resolved": "26%"}, "refractive index": {"bar": "missed, with an error in a change of 4.1% among films, against a bar of 3.5% and 19% for predicting no change", "least_change_taken_as_resolved": "7%"}, "dielectric constant κ": {"bar": "missed, with an error in a change of 37% (45% among films), against a bar of 15% and 90% for predicting no change", "least_change_taken_as_resolved": "45%"}, "Tauc gap": {"bar": "missed, with an error in a change of 23%, against a bar of 9% and 39% for predicting no change", "least_change_taken_as_resolved": "26%"}, "mean bond length": {"bar": "missed, with an error in a change of 2.7% among films, against a bar of 2% and 22% for predicting no change", "least_change_taken_as_resolved": "4%"}, "mean coordination number": {"bar": "missed, with an error in a change of 13% (15% among films), against a bar of 10% and 69% for predicting no change", "least_change_taken_as_resolved": "17%"}}}, "density_g_per_cm3": {"mean": 3.641, "standard_error": 0.027, "cells": 6}, "youngs_modulus_gpa": {"mean": 91.113, "standard_error": 4.661, "cells": 6}, "refractive_index": {"mean": 1.821, "standard_error": 0.009, "cells": 4}, "static_dielectric_constant": {"mean": 10.998, "standard_error": 1.018, "cells": 4}, "tauc_gap_ev": {"mean": 4.563, "standard_error": 0.188, "cells": 4}, "mean_coordination": {"mean": 4.818, "standard_error": 0.057, "cells": 6}, "mean_bond_length_angstrom": {"mean": 2.152, "standard_error": 0.021, "cells": 6}, "formation_energy_ev_per_atom": {"mean": -2.035, "standard_error": 0.014, "cells": 6}, "reuss_lower_bound_on_youngs_modulus_gpa": 79.602, "neighbours": {"Ba": {"N": {"number": 3.031, "median_distance_angstrom": 2.925}, "O": {"number": 4.234, "median_distance_angstrom": 2.809}}, "N": {"Ba": {"number": 1.078, "median_distance_angstrom": 2.925}, "Si": {"number": 2.556, "median_distance_angstrom": 1.723}}, "O": {"Ba": {"number": 1.694, "median_distance_angstrom": 2.809}, "Si": {"number": 1.656, "median_distance_angstrom": 1.658}}, "Si": {"N": {"number": 2.514, "median_distance_angstrom": 1.723}, "O": {"number": 1.448, "median_distance_angstrom": 1.658}}}, "spectrum": {"note": "Near and below the gap it includes the defect states that so fast a quench leaves.", "photon_energy_ev": [3.6, 4.1, 4.6, 5.1, 5.6, 6.1, 6.6, 7.1, 7.6], "epsilon_2": [0.002, 0.022, 0.06, 0.177, 0.447, 0.774, 1.218, 1.736, 2.198]}, "notes_on_the_results": {"remarks": ["HSE06's highest filled and lowest empty levels at Γ, which may be a defect's, lie 3.62, 4.02, 3.59, 4.24 eV apart in the cells. It puts the six levels on each side of the gap 0.91 eV further apart, on average, than r²SCAN does.", "Tauc's line is fitted to the cells' mean r²SCAN spectrum of independent electrons, raised by that much, where α is 30,000 to 200,000 cm⁻¹. α first reaches 10,000 cm⁻¹ at 4.85 eV and 100,000 cm⁻¹ at 6.00 eV.", "The cells' own indices are 1.825, 1.803, 1.844, 1.810, and those cells' mean density is 3.662 g/cm³."]}, "run_times": ["melt and quench on the learned potential PET-MAD-S 1.6 (with VASP's single points, to correct its pressure), 6 runs (97 to 100 atoms): 3,806 to 8,016 s each on 4 vCPUs (AMD EPYC, Intel Xeon).", "r²SCAN+rVV10 relaxation in VASP, 6 runs (97 to 100 atoms): 357 to 1,134 s each on 16 vCPUs (AMD EPYC, Intel Xeon).", "r²SCAN response to a field in VASP, 4 runs (97 to 100 atoms): 763 to 1,616 s each on 16 vCPUs (AMD EPYC, Intel Xeon).", "r²SCAN+rVV10 force constants in VASP, 4 runs (97 to 100 atoms): 545 to 637 s each on 16 vCPUs (AMD EPYC, Intel Xeon).", "r²SCAN+rVV10 elastic constants in VASP, 6 runs (97 to 100 atoms): 569 to 1,202 s each on 16 vCPUs (AMD EPYC, Intel Xeon).", "HSE06 levels in VASP, 4 runs (97 to 100 atoms): 194 to 266 s each on 16 vCPUs (AMD EPYC, Intel Xeon).", "r²SCAN optical spectrum in VASP, 4 runs (97 to 100 atoms): 453 to 844 s each on 16 vCPUs (AMD EPYC, Intel Xeon)."]}